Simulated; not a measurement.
{"formula": "Ag3MnBr2F6", "space_group": "C2/m", "property": "band gap", "method": {"name": "HSE06, without phonons or spin–orbit coupling", "program": "dft", "known_error": "In our tests HSE06 left no gap in two magnets that are measured to have one of about 1 eV or more."}, "notes": ["The calculation keeps the crystal's symmetry, so it could miss a gap that needs orbitals or charges to order, or atoms to pair.", "The remaining notes are on the crystal's structure and ground state.", "r²SCAN+U can choose the wrong magnetic order, or give one to a crystal that really has none."], "caution": "The crystal's structure or ground state is in some doubt; see the notes after the results.", "structure": {"cell": {"a": 12.908, "b": 6.331, "c": 4.901, "beta": 91.59}, "sites": [["Ag", "2a", 0, 0, 0], ["Ag", "4f", 0.25, 0.25, 0.5], ["Mn", "2d", 0, 0.5, 0.5], ["Br", "4i", 0.1936, 0, 0.8842], ["F", "4i", 0.383, 0, 0.2886], ["F", "8j", 0.0588, 0.2932, 0.2951]], "relaxed_in": "r²SCAN+U (U = 1.7 eV on Mn)", "starting_structure": "a calculated one from the Alexandria database"}, "values": {"band_gap_eV": 0.0, "sizes_of_the_largest_moments_within_atomic_spheres_μB": {"Mn": 2.54, "Ag": 0.35, "Br": 0.15}}, "ground_state": {"method": "r²SCAN+U", "program": "dft", "energy_above_hull_meV_per_atom": 9, "band_gap_eV": 0.0, "magnetic_order": "ferromagnetic", "kind_of_order_is_decided_in_this_method": false}, "notes_on_the_results": {"notes": ["It isn't counted as a half-metal in HSE06: the minority spin has a gap of 3.21 eV, but the Fermi level lies at or beyond its lower edge.", "The remaining notes are on the crystal's structure and ground state.", "The magnetic order is undecided, since the lowest states are too close to rank with confidence.", "The ground state's Fermi level lies about 0.5 eV below a gap of about 1.4 eV, with 1 hole between them for every 12 atoms.", "The crystal comes out as a metal with its U, which suits insulators: a U favours moments, and an order of charges or orbitals that would open a gap can be missed."]}, "run_times": {"this_property": ["HSE06 single point with band energies, 2 runs (12 atoms, 90 k-points, bands at 13 k-points, spin-polarised): 71 to 81 s each on 16 vCPUs (AMD EPYC).", "PBEsol+U single point, 6 runs (12 atoms, 18 k-points, spin-polarised): 7 to 9 s each on 4 vCPUs (AMD EPYC), summing to 49 s.", "PBEsol+U search for the lowest filling of the orbitals (12 atoms, 18 k-points, spin-polarised, light settings): 9 s on 4 vCPUs (AMD EPYC).", "Together these used 44 vCPU-minutes."]}}